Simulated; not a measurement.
{"formula": "CoFeSb4O12", "space_group": "Cmmm", "property": "magnetic ground state among collinear orders", "method": {"name": "r²SCAN+U (U = 2.3 eV on Co and 2.5 eV on Fe)", "program": "dft", "known_error": "On oxides and halides with a U in our tests, it told rightly whether a magnet has a net moment or is an antiferromagnet in 158 of 184, missed measured ordered moments by 0.3 μB on average, and gave an order to 10 of 11 that really have none. Its competing phases and elements may have used one too. Put on one zero, their energies agreed within 0.13 meV per atom in nine of ten, but about one magnetic run in fifty ended in another state."}, "notes": ["The moments are spins alone, and a site's is that within a sphere whose radius is about 0.4 of its atom's shortest bond.", "The values with spin–orbit coupling rest on a further run, with no atom moved and the spins started along c. All the others leave it out.", "In our tests on oxides, the gap in r²SCAN with a U missed measured ones by 0.5 eV on average, and was about as often too wide as too narrow."], "caution": "Some of these results are doubtful; see the notes after them.", "values": {"magnetic_order": "antiferromagnetic", "kind_of_order_is_decided_in_this_method": true, "net_moment_μB_per_formula_unit": 0.0, "site_moments_μB": {"Co": [2.61, -2.61], "Fe": [3.47, -3.47]}, "with_spin_orbit": {"sizes_of_spin_moments_μB": {"Co": 2.61, "Fe": 3.47}}, "without_it_on_the_same_k_points": {"sizes_of_spin_moments_μB": {"Co": 2.62, "Fe": 3.47}}, "list_of_orders": [{"order": "the ground state's order (spins opposed in half of the Co–Co pairs at 4.68 Å, half of the Fe–Fe pairs at 4.68 Å and half of the Co–Fe pairs at 5.73 Å)", "energy_meV_per_magnetic_atom": -3.9}, {"order": "parallel spins", "energy_meV_per_magnetic_atom": 0}, {"order": "spins opposed in all of the Co–Co pairs at 4.68 Å, all of the Fe–Fe pairs at 4.68 Å and half of the Co–Fe pairs at 5.73 Å", "energy_meV_per_magnetic_atom": 0.3}, {"order": "Co opposed to Fe (spins opposed in none of the Co–Co pairs at 4.68 Å, none of the Fe–Fe pairs at 4.68 Å and all of the Co–Fe pairs at 5.73 Å)", "energy_meV_per_magnetic_atom": 1.6}]}, "structure": {"cell": {"a": 6.613, "b": 6.622, "c": 9.358}, "sites": [["Co", "2a", 0, 0, 0], ["Fe", "2c", 0.5, 0, 0.5], ["Sb", "4k", 0, 0, 0.3315], ["Sb", "4l", 0, 0.5, 0.167], ["O", "4g", 0.3104, 0, 0], ["O", "4j", 0, 0.188, 0.5], ["O", "8n", 0, 0.1992, 0.1731], ["O", "8o", 0.3003, 0, 0.3251]], "relaxed_in": "r²SCAN+U (U = 2.3 eV on Co and 2.5 eV on Fe)", "starting_structure": "a guess, made by putting other elements into another crystal's structure, and relaxing or resizing it with learned potentials"}, "ground_state": {"method": "r²SCAN+U", "program": "dft", "energy_above_hull_meV_per_atom": 0}, "notes_on_the_results": {"notes": ["By their coarse meshes of k-points, the list's energies can be several meV off.", "Spins are opposed in half of the Co–Co pairs at 4.68 Å and in half of the Fe–Fe pairs at 4.68 Å. The spins form (110) layers 2.3 Å apart, two up and two down.", "This is the lowest state found from nine collinear starts. The list's distances and energies, per Co or Fe atom, are from rougher runs with fewer k-points, on the structure relaxed from parallel spins. With the full k-points, and relaxed only where that promised a gain, this state lies 3.9 meV per Co or Fe atom below parallel spins. Relaxing this order promised next to no gain, so its structure is the one to which the parallel start relaxed. The list leaves out further states, from +0.7 up.", "The electrons with a U may settle in several states, and this is the lowest that a search found in this cell.", "The ground state's band edges weren't searched for again with spin–orbit coupling, so its gap with that may be too wide."]}}